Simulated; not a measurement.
{"reaction": "In(OiPr)3 + NH3 → In(NH2)(OiPr)2 + iPrOH", "what": "Exchange of OiPr in triisopropoxoindium with NH3, in the gas", "ligands": {"OiPr": "isopropoxo", "NH2": "amido"}, "about": "Each species is calculated as one uncharged molecule in vacuum, in its lowest form found, whatever its form in a real solid, liquid or vapour. Molecules are chosen to fill series, and some have never been made.", "series": ["Exchange of OiPr in M(OiPr)3 with NH3, in the gas", "Exchange of X in InX3 with NH3, in the gas", "Exchange of OiPr in In(OiPr)3 with a co-reactant, in the gas"], "method": {"program": "The DFT code, in Gaussian basis sets, with all electrons and scalar relativity (X2C).", "structures": "Shapes, conformers and spins were searched with the learned potential OrbMol-v2. The lowest few of each spin were then relaxed in PBE0-D3(BJ), which also gave the harmonic vibrations. That used x2c-TZVPPall on C and H, and the energies' basis on other atoms.", "energies": "Single points on those structures, each with a search for lower electronic states, in x2c-TZVPPall (quadruple zeta from K on) with added diffuse functions, and with no counterpoise correction. Open shells are unrestricted, and so is a singlet where that lowers it. Each species has the spin that is lowest in ωB97M-V, which is the main method. ωB97M(2) is a double hybrid.", "CCSD(T)": "On restricted Hartree–Fock orbitals, in x2c-TZVPPall, plus MP2's change on going to x2c-QZVPPall with added diffuse functions. Hf to Hg instead have cc-pwCVTZ-PP and cc-pwCVQZ-PP, with core potentials. The valence is correlated, with any shells just under it, and the rest is frozen. It isn't extrapolated to a complete basis.", "thermal_terms": "An ideal gas at 1 bar, of rigid rotors with PBE0-D3(BJ)'s unscaled harmonic vibrations. The entropy of modes under about 100 cm⁻¹ is damped by Grimme's formula. Only one conformer counts, so entropies and free energies of floppy molecules are rough. All the methods share these terms, and the spin–orbit shift.", "charges_and_bond_orders": "Intrinsic charges and spin populations come from the DFT code's own form of intrinsic atomic orbitals, and bond orders are Wiberg–Mayer indices in similar orbitals.", "spin_orbit_coupling": "Its shift is that of self-consistent two-component PBE0, in a triple-zeta basis with spin–orbit core potentials on heavy atoms. A light degenerate radical has its first-order lowering instead, and a free F, Cl or Br atom has its hydride's shift plus that lowering (an atom's from the DFT code's built-in PBE atom)."}, "check_against_measurements": "This reaction counts as unchecked, as the check had too few cases like it. On 30 measured exchange enthalpies (nearly all the mean, per ligand, of replacing all of a centre's halides, methyls or hydrides with HF or water), ωB97M-V is off by a mean of 5 kJ/mol (11%), and passes the marks that were set beforehand.", "check_of_the_search": "Of 139 random reactions that were searched again, with 2.5 times the effort and other random starts, 0 of 263 species and 2 of 32 saddles came out over 4 kJ/mol lower. The largest fall in a barrier was 41 kJ/mol (13%). The reaction enthalpies moved by a mean of 0.1 kJ/mol (0.04%). That leaves out 1 whose repeat hadn't ended.", "products_less_reactants": {"enthalpy_at_298_K_kJ_per_mol": {"ωB97M-V": 25.3, "PBE0-D3(BJ)": 23.6, "r²SCAN-D4": 31.2, "ωB97M(2)": 28.5, "CCSD(T)": 27.2}, "agreement": "The 5 values agree on its sign. They span 8 kJ/mol, or 30% of ωB97M-V's.", "its_parts_kJ_per_mol": {"ωB97M-V electronic energy": 25.9, "spin–orbit shift": 0.0, "PBE0-D3(BJ) zero-point energy": 2.4, "heating to 298 K": -3.0}, "PBE0-D3(BJ)_entropy_at_298_K_J_per_mol_K": 55, "ωB97M-V_Gibbs_energy_at_1_bar_kJ_per_mol": {"298 K": 9, "500 K": -5, "700 K": -20}, "D3(BJ)_dispersion's_part_of_PBE0's_value_kJ_per_mol": 7.3}, "barrier": {"path": "One step, in the reactant's spin, in which one molecule of the co-reactant binds to the centre, and passes a hydrogen to the leaving ligand's donor atom. No other mechanism was searched, and one may be faster. Any complex of the two reactants isn't calculated here. Where a Lewis acid meets a base such as NH3 or H2O, the barrier from their complex can be higher by 100 kJ/mol or more.", "search": "It's the lowest found in 48 tries with the learned potential OrbMol-v2, refined in PBE0-D3(BJ). Only the potential's own saddle, which lies close by, was followed downhill to both sides.", "check_against_measurements": "This kind of step is unchecked, as the check had no such case. A check on 9 measured activation energies (of β-hydride elimination from alkyls of B, Al and Ga, and of the decay of SiH4, Si2H6 and GeH4) missed its marks, as only 5 gave a saddle in PBE0. With ωB97M-V added for such saddles, 9 of the same cases give one, and ωB97M-V is off by a mean of 10 kJ/mol (6.3%), and most on Si2H6, whose saddle lies under its products. Its changes between like molecules are 83% off, and too few are clear for a verdict.", "notes": ["The saddle lies below the separate reactants, which first bind to each other.", "In enthalpy the saddle lies below the separate products, so parting those takes more than this barrier."], "from_the_separate_reactants_to_the_saddle_without_tunnelling": {"enthalpy_at_298_K_kJ_per_mol": {"ωB97M-V": -37.3, "PBE0-D3(BJ)": -42.6, "r²SCAN-D4": -42.2, "ωB97M(2)": -33.1, "CCSD(T)": -34.6}, "agreement": "The 5 values agree on its sign. They span 10 kJ/mol, or 26% of ωB97M-V's.", "its_parts_kJ_per_mol": {"ωB97M-V electronic energy": -31.2, "spin–orbit shift": 0.1, "PBE0-D3(BJ) zero-point energy": -1.1, "heating to 298 K": -5.1}, "PBE0-D3(BJ)_entropy_at_298_K_J_per_mol_K": -149, "ωB97M-V_Gibbs_energy_at_1_bar_kJ_per_mol": {"298 K": 7, "500 K": 38, "700 K": 67}, "D3(BJ)_dispersion's_part_of_PBE0's_value_kJ_per_mol": -14.2}, "saddle_in_PBE0-D3(BJ)": {"imaginary_wavenumber_cm⁻¹": 1083, "breaking": [{"bond": "N–H", "length_Å": 1.336, "order": 0.41}, {"bond": "In–O", "length_Å": 2.192, "order": 0.39}], "forming": [{"bond": "O–H", "length_Å": 1.187, "order": 0.43}, {"bond": "In–N", "length_Å": 2.158, "order": 0.57}], "moving_hydrogen's_intrinsic_charge_e": 0.34, "centre's_intrinsic_charge_e": 1.24, "atoms_Å": "In 0.000 0.000 0.000; C 1.004 -3.507 0.539; C 0.535 -3.102 -0.842; C 1.694 -2.720 -1.745; O -0.391 -2.034 -0.718; H 1.663 -4.375 0.487; H 1.562 -2.687 1.001; H 0.155 -3.754 1.178; H -0.007 -3.944 -1.292; H 2.244 -1.875 -1.321; H 2.385 -3.558 -1.858; H 1.339 -2.445 -2.740; C 1.984 2.365 1.337; C 2.554 0.968 1.161; C 2.420 0.152 2.435; O 1.970 0.307 0.063; H 0.924 2.312 1.612; H 2.079 2.933 0.409; H 2.502 2.912 2.129; H 3.622 1.059 0.919; H 1.365 0.060 2.715; H 2.834 -0.848 2.291; H 2.944 0.625 3.269; C -3.301 -0.075 0.597; C -2.391 0.045 1.807; C -2.190 -1.301 2.482; O -1.159 0.643 1.488; H -4.295 -0.428 0.879; H -2.891 -0.798 -0.118; H -3.408 0.893 0.103; H -2.872 0.723 2.526; H -3.138 -1.721 2.826; H -1.525 -1.197 3.341; H -1.742 -2.010 1.778; N -0.710 -0.056 -2.038; H -0.606 -1.330 -1.649; H -1.627 0.308 -2.252; H -0.064 0.266 -2.745"}}, "rates": {"method": "Transition-state theory for this one path, with no tunnelling or recrossing, for a free precursor molecule in 100 Pa of the co-reactant. It's capped where the step or its reverse would outrun the collisions of hard spheres 5 Å across. Where the two bind by over about 90 kJ/mol, most of the precursor can be held as their complex, and reacts more slowly than this. It's the forward rate alone, in the high-pressure limit, so a small molecule at a reactor's pressure can be far slower, and a surface far faster. The rates aren't checked against measurements, and an error of 10 kJ/mol changes one 8-fold at 300 °C. The methods share their entropies, whose error can be tenfold too, and isn't in the spread.", "200 °C": {"log10_of_the_rate_per_s": {"ωB97M-V": 6.3, "PBE0-D3(BJ)": 6.9, "r²SCAN-D4": 6.5, "ωB97M(2)": 5.8, "CCSD(T)": 6.0}, "spread_across_methods_in_powers_of_ten": 1.1, "in_ωB97M-V": {"set_by": "the saddle", "ΔH_kJ_per_mol": -37, "log10_of_the_prefactor_of_exp(−ΔH/RT)_per_s": 2.2}}, "300 °C": {"log10_of_the_rate_per_s": {"ωB97M-V": 5.7, "PBE0-D3(BJ)": 6.1, "r²SCAN-D4": 6.1, "ωB97M(2)": 5.3, "CCSD(T)": 5.4}, "spread_across_methods_in_powers_of_ten": 0.9, "in_ωB97M-V": {"set_by": "the saddle", "ΔH_kJ_per_mol": -36, "log10_of_the_prefactor_of_exp(−ΔH/RT)_per_s": 2.4}}, "400 °C": {"log10_of_the_rate_per_s": {"ωB97M-V": 5.2, "PBE0-D3(BJ)": 5.6, "r²SCAN-D4": 5.6, "ωB97M(2)": 4.9, "CCSD(T)": 5.0}, "spread_across_methods_in_powers_of_ten": 0.7, "in_ωB97M-V": {"set_by": "the saddle", "ΔH_kJ_per_mol": -35, "log10_of_the_prefactor_of_exp(−ΔH/RT)_per_s": 2.5}}}, "species": [{"species": "In(OiPr)3", "name": "triisopropoxoindium", "formula": "C9H21InO3", "spin": "singlet", "starts_relaxed": {"by the learned potential": 52, "by DFT, until clearly higher": 2}, "in_PBE0-D3(BJ)": {"bonds_to_the_centre": [{"ligand": "OiPr", "count": 3, "distances_Å": {"In–O": 1.983}, "bond_order": 0.78, "relaxed_force_constant_N_per_m": 283, "ligand's_intrinsic_charge_e": -0.42}], "angles_degrees": {"O–In–O": [120]}, "centre's_charge_e": {"intrinsic": 1.27, "Bader": 1.8}, "dipole_moment_D": 0.01, "highest_filled_level_eV": -7.49, "orbital_gap_eV": 6.14, "zero_point_energy_kJ_per_mol": 769.6, "entropy_at_298_K_J_per_mol_K": 569, "strongest_harmonic_infrared_bands_[cm⁻¹,km/mol]": [[999, 261], [1162, 266], [1194, 184], [3106, 197], [3129, 127]], "atoms_Å": "In 0.000 0.000 0.000; C 1.329 -3.043 -0.688; C 0.303 -2.447 -1.635; C 0.963 -1.694 -2.774; O -0.620 -1.630 -0.944; H 1.983 -3.749 -1.203; H 1.962 -2.252 -0.270; H 0.832 -3.567 0.130; H -0.297 -3.264 -2.058; H 1.593 -0.887 -2.380; H 1.604 -2.350 -3.367; H 0.208 -1.262 -3.433; C 1.752 2.902 0.066; C 2.370 1.647 0.652; C 2.124 1.545 2.145; O 1.921 0.489 -0.023; H 0.671 2.913 0.248; H 1.929 2.948 -1.010; H 2.170 3.802 0.522; H 3.454 1.678 0.478; H 1.047 1.540 2.352; H 2.564 0.629 2.542; H 2.557 2.395 2.679; C -3.267 0.808 -0.405; C -2.671 0.797 0.991; C -2.893 -0.534 1.685; O -1.301 1.142 0.967; H -4.345 0.635 -0.378; H -2.821 0.013 -1.013; H -3.084 1.768 -0.889; H -3.156 1.585 1.583; H -3.958 -0.756 1.788; H -2.445 -0.524 2.679; H -2.443 -1.345 1.101"}}, {"species": "NH3", "name": "ammonia", "formula": "H3N", "smiles": "N", "spin": "singlet"}, {"species": "In(NH2)(OiPr)2", "name": "amidodiisopropoxoindium", "formula": "C6H16InNO2", "spin": "singlet", "starts_relaxed": {"by the learned potential": 44, "by DFT, until clearly higher": 3}, "in_PBE0-D3(BJ)": {"bonds_to_the_centre": [{"ligand": "NH2", "count": 1, "distances_Å": {"In–N": 2.019}, "bond_order": 0.93, "relaxed_force_constant_N_per_m": 244, "ligand's_intrinsic_charge_e": -0.35}, {"ligand": "OiPr", "count": 1, "distances_Å": {"In–O": 1.979}, "bond_order": 0.8, "relaxed_force_constant_N_per_m": 290, "ligand's_intrinsic_charge_e": -0.44}, {"ligand": "OiPr", "count": 1, "distances_Å": {"In–O": 1.993}, "bond_order": 0.74, "relaxed_force_constant_N_per_m": 270, "ligand's_intrinsic_charge_e": -0.45}], "angles_degrees": {"N–In–O": [118, 127], "O–In–O": [115]}, "centre's_charge_e": {"intrinsic": 1.24, "Bader": 1.74}, "dipole_moment_D": 1.88, "highest_filled_level_eV": -7.28, "orbital_gap_eV": 6.02, "zero_point_energy_kJ_per_mol": 578.7, "entropy_at_298_K_J_per_mol_K": 513, "strongest_harmonic_infrared_bands_[cm⁻¹,km/mol]": [[460, 80], [1003, 156], [1168, 133], [1193, 161], [3107, 124]], "atoms_Å": "In 0.000 0.000 0.000; N 1.228 -0.925 -1.308; H 2.216 -0.801 -1.141; H 1.048 -1.912 -1.431; C -2.291 -0.016 2.540; C -2.760 -0.164 1.104; C -3.176 1.170 0.512; O -1.785 -0.799 0.306; H -3.082 0.388 3.177; H -1.988 -0.985 2.942; H -1.440 0.672 2.591; H -3.628 -0.836 1.090; H -2.336 1.873 0.539; H -3.999 1.616 1.076; H -3.498 1.042 -0.523; C 1.773 2.830 -0.721; C 1.520 2.469 0.731; C 2.693 1.719 1.338; O 0.317 1.755 0.888; H 2.663 3.453 -0.830; H 0.920 3.373 -1.130; H 1.925 1.927 -1.324; H 1.387 3.402 1.296; H 2.879 0.789 0.789; H 3.610 2.311 1.302; H 2.485 1.465 2.378"}}, {"species": "iPrOH", "name": "isopropanol", "formula": "C3H8O", "smiles": "CC(C)O", "spin": "singlet"}], "run_times": ["search over shapes, conformers and spins, with the learned potential OrbMol-v2, 4 runs (4 to 34 atoms): 11 to 464 s each on 4 vCPUs (AMD EPYC).", "PBE0-D3(BJ) relaxations and vibrations, in the DFT code, 2 runs (26 to 34 atoms): 284 to 396 s each on 16 vCPUs (AMD EPYC).", "single points in four functionals, with PBE0's charges and bond orders, in the DFT code, 3 runs (26 to 38 atoms): 162 to 349 s each on 16 vCPUs (AMD EPYC).", "PBE0-D3(BJ) relaxations and vibrations, in the DFT code, 2 runs (4 to 12 atoms): 7 to 21 s each on 4 vCPUs (AMD EPYC).", "single points in four functionals, with PBE0's charges and bond orders, in the DFT code, 2 runs (4 to 12 atoms): 15 to 40 s each on 4 vCPUs (AMD EPYC).", "PBE0 single points without and with spin–orbit coupling, in the DFT code, 2 runs (34 to 38 atoms): 30 to 38 s each on 16 vCPUs (AMD EPYC).", "CCSD(T) in a triple-zeta basis, and MP2 in a quadruple-zeta one, in the DFT code, 3 runs (26 to 38 atoms): 36 to 87 s each on one H200.", "PBE0 single points without and with spin–orbit coupling, in the DFT code, 2 runs (4 to 12 atoms): 3 to 5 s each on 4 vCPUs (AMD EPYC).", "CCSD(T) in a triple-zeta basis, and MP2 in a quadruple-zeta one, in the DFT code (4 atoms): 3 s on 4 vCPUs (AMD EPYC).", "PBE0 single points without and with spin–orbit coupling, in the DFT code (26 atoms): 26 s on 8 vCPUs (AMD EPYC).", "CCSD(T) in a triple-zeta basis, and MP2 in a quadruple-zeta one, in the DFT code (12 atoms): 17 s on 8 vCPUs (AMD EPYC).", "search for the saddle point, with the learned potential OrbMol-v2 (38 atoms): 1,601 s on 4 vCPUs (AMD EPYC).", "PBE0-D3(BJ) saddle search and vibrations, in the DFT code (38 atoms): 350 s on 16 vCPUs (AMD EPYC)."]}